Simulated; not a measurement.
{"formula": "C11H12O5", "space_group": "P1", "property": "band gap", "method": {"name": "HSE06, without phonons or spin–orbit coupling, but for the values that name the coupling", "program": "dft", "known_error": "In our tests on crystals of molecules or rare-gas atoms, HSE06's gap was 2 to 4.6 eV narrower than our G₀W₀'s and 3.8 narrower than one measured band gap, though 0.3 above one edge of absorption."}, "notes": ["Coordinates of k are in the reciprocal axes of the conventional cell."], "structure": {"cell": {"a": 5.085, "b": 7.255, "c": 7.342, "alpha": 78.28, "beta": 70.9, "gamma": 68.31}, "sites": [["C", "1a", 0, 0, 0], ["C", "1a", 0.0664, 0.3402, 0.3728], ["C", "1a", 0.1317, 0.491, 0.4515], ["C", "1a", 0.2379, 0.067, 0.8514], ["C", "1a", 0.3446, 0.5865, 0.3088], ["C", "1a", 0.4171, 0.725, 0.3728], ["C", "1a", 0.4727, 0.5466, 0.115], ["C", "1a", 0.6096, 0.8208, 0.2495], ["C", "1a", 0.6675, 0.6401, 0.9897], ["C", "1a", 0.737, 0.778, 0.0568], ["C", "1a", 0.8421, 0.2589, 0.5173], ["H", "1a", 0.0824, 0.9307, 0.1267], ["H", "1a", 0.2145, 0.4214, 0.5778], ["H", "1a", 0.263, 0.2133, 0.3228], ["H", "1a", 0.3213, 0.7604, 0.5223], ["H", "1a", 0.4677, 0.2374, 0.8182], ["H", "1a", 0.418, 0.4433, 0.0578], ["H", "1a", 0.627, 0.0792, 0.5537], ["H", "1a", 0.6613, 0.9259, 0.3053], ["H", "1a", 0.7639, 0.6073, 0.84], ["H", "1a", 0.8097, 0.1327, 0.0448], ["H", "1a", 0.9243, 0.6081, 0.5072], ["H", "1a", 0.9824, 0.4048, 0.2463], ["O", "1a", 0.2995, 0.1965, 0.9175], ["O", "1a", 0.3603, 0.0077, 0.69], ["O", "1a", 0.7176, 0.3131, 0.6817], ["O", "1a", 0.7861, 0.1252, 0.4526], ["O", "1a", 0.927, 0.8666, 0.9255]], "relaxed_in": "r²SCAN+rVV10", "starting_structure": "a measured one from the Crystallography Open Database"}, "values": {"band_gap_eV": 4.59, "gap_type": "indirect, but nearly direct", "valence_top_at": "zone-boundary point k = (0.5, 0.5, 0.5)", "conduction_bottom_at": "zone-boundary point k = (0.5, 0.5, 0)", "least_direct_gap_eV": 4.6, "least_direct_gap_at": "zone-boundary point k = (0.5, 0.5, 0)", "band_gap_with_spin_orbit_eV": 4.59}, "ground_state": {"method": "r²SCAN+rVV10", "program": "dft", "energy_above_hull_meV_per_atom": 171, "band_gap_eV": 3.72, "magnetic_order": "none"}, "notes_on_the_results": {"notes": ["Spin–orbit coupling doesn't change the gap in r²SCAN on this structure, and so is taken not to change HSE06's.", "The remaining notes are on the crystal's structure and ground state.", "Its volume ends 9% smaller than in the measured structure from which it began. The calculation leaves out thermal and zero-point expansion."]}, "run_times": {"this_property": ["HSE06 single point with band energies (28 atoms, 32 k-points, bands at 4 k-points): 20 s on 16 vCPUs (AMD EPYC).", "r²SCAN single point, 2 runs (28 atoms): 7 s (60 k-points) and 16 s (200 k-points) on 16 vCPUs (AMD EPYC).", "r²SCAN single point with band energies, 2 runs (28 atoms, 60 k-points): 9 s (bands at 29 k-points) and 13 s (bands at 156 k-points) on 16 vCPUs (AMD EPYC).", "r²SCAN+SOC single point with band energies (28 atoms, 60 k-points, with a search for the band edges over many further k-points): 44 s on 16 vCPUs (AMD EPYC).", "Together these used 29 vCPU-minutes.", "Of these, the runs added for a study of the band edges with spin–orbit coupling (methods run: r²SCAN, r²SCAN+SOC) used 24 vCPU-minutes.", "A calculation may also rest on runs that weren't added for it."]}}